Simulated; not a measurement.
{"series": "F atoms in place of O in amorphous In–Zn oxide (In:Zn = 1:1)", "what_changes": "the site, named by the metals about the O that was taken out", "about": "These values are gathered from the members' own records, and the series may have further members that aren't given here. A pair of members is compared in the methods that have both. The methods disagree on it if two put it in opposite orders, each by more than any stated margin, and it's otherwise too close to tell if one is within that margin. Signs are counted likewise. A percentage is null where the mean size is within the margin. Agreement between methods doesn't show that they're right.", "quantities": [{"quantity": "the level (+1/−1) from the conduction edge, in eV"}, {"quantity": "the formation energy at charge +1, in eV"}, {"quantity": "the formation energy at charge −1, in eV"}, {"quantity": "the Fermi level at which the ion at charge +1 would take two electrons and part into a neutral vacancy and a distant ion, from the conduction edge, in eV"}, {"quantity": "the energy of filling the same site's vacancy from ½F₂, from charge 0 to +1, with electrons at the conduction edge, in eV"}, {"quantity": "the energy of filling the same site's vacancy from ½F₂, from charge +2 to +1, with electrons at the conduction edge, in eV"}, {"quantity": "the barrier of the lowest hop found at charge +1 (F moves to another place), in eV", "methods_and_checks": ["Plane-wave PAW DFT in our DFT code, in periodic amorphous cells of about 72 metal atoms that a learned potential quenched and r²SCAN relaxed. r²SCAN found the structures, and the hybrids are single points there. DD-PBE0 has 1/ε∞ of exact exchange, and HISS is a double range-separated hybrid. Each site is an O that was chosen at random, apart from its cell's others. \"HSE06, relaxed\" is no single point, but has each structure converged again in HSE06. At each charge DFT relaxed starting structures about the site. Where a first round of those gave a form of the wanted sort, with an even number of electrons, a learned potential proposed more. The lowest form of that sort was taken, which needn't be the lowest in the cell. Where hops were searched, it then settled, step by step, into any lower minimum that it reaches with its charge kept, either over less than 0.2 eV or, if that minimum is no hop away, by a way no higher than its lowest hop. The film wasn't annealed about it. At +1 it's the ion F⁻ at the chosen O's site, or within 2.5 Å of it. At −1, r²SCAN searched for a form that traps two further electrons on metals, of which one lies within 4.2 Å of that site or of the ion. Where there is none, or the level (+1/−1) lies over the conduction edge, it's a shallow donor as far as this search shows, and any such trap is at most metastable. Its starts had the ion at or beside its site, so that form and level are for an ion that has had no time to diffuse away. Parting into a neutral vacancy and a distant ion is often lower, and is estimated apart, where both were calculated. That adds the vacancy's formation energy to that of the added ion that is its cell's lowest in r²SCAN, with no interaction or barrier. Charge 0 wasn't searched, since all three traps of one electron that we tested gave it to the band in a larger cell. A hop moves the defect by over 1.5 Å, or changes which anions are bonded to each other. It keeps its charge all the way, and in r²SCAN has a barrier back of at least 0.15 eV. Ways on which the charge leaves for a band weren't aimed at, and don't count. A move of under 2.5 Å counts only if the ion both loses a metal and gains one. Changing places with an O was hardly searched. A hop may only cross the void that it's in, and leaving that can take several times as much, so the lowest doesn't show how mobile it is. Its hops were aimed at places between the film's atoms. Most leave its own site vacant, though an O may move in. Those by way of a second vacancy, which may be far lower, weren't searched. A hop's barrier is r²SCAN's highest saddle over the start, with no zero-point energy or correction for images. Where it has several, those within 0.1 eV of that one were tested too, and some lower ones, as where its prefactor is large. Its rate adds the waiting time over any of them that lengthens the wait by a quarter or more in some method. An untested one may still be the slowest. A rate is along that one way, and counts no time in any minimum but the start. A hop's end may fall further. A single hop may be undone, so these aren't the activation energies of diffusion. A hop is a site's lowest of its sort in r²SCAN, even where the defect would sooner ionise. A site has no value where none of that sort was converged, and may have none where its search suggests a lower one, so those that have one needn't be typical. Nor has it one in a method in which the hop is shallow, with a filled level at its start or a counted saddle over the conduction edge or within 0.3 eV of it. Of a site's hops that end with the same sort of bonds among anions, only the lowest counts, and none does where a lower way was left unjoined. At 14 sites of seven such defects in two compositions, r²SCAN's search was repeated with about twice the starts and paths. Two, of F and Cl in an O's place, found lower starts and hadn't ended. Of the others' 14 lowest barriers, eight stayed within 0.05 eV, and six fell, by 3 to 23%, so a lower hop is often missed. Converged again in cells four times as large, in r²SCAN at the lower cutoff, 13 barriers moved by 0.06 eV (root mean square; 4% of their mean), and one of them by about 20%. Another, which moves 26 atoms, didn't converge there. At the same structures, 94 r²SCAN barriers, none of them O₂'s, differed in VASP by 0.05 eV (root mean square; 4% of their mean), and the oxide ion's by 9%. Against the RPA at the same structures, 131 barriers of F, Cl, N₂ and the oxide ion differed by 8% in r²SCAN, 4% in HSE06, 5% in DD-PBE0 and 14% in HISS (root mean squares, over their mean of 1.3 eV). These defects' prefactors weren't tested, and nor was the harmonic approximation. We know of no measured barrier or rate that is surely this defect's, so these values are unchecked."], "members": [{"member": "cell 1, site 74 (In2Zn)", "r²SCAN": 1.57, "HSE06": 1.61, "DD-PBE0": 1.61, "HISS": 1.66}, {"member": "cell 1, site 97 (In2Zn)", "note": "It starts from a lower form than the first search's, into which it settled.", "r²SCAN": 1.7, "HSE06": 1.88, "DD-PBE0": 1.88, "HISS": 2.16, "HSE06, relaxed": 1.87}, {"member": "cell 2, site 135 (In4)", "r²SCAN": 0.86, "HSE06": 0.86, "DD-PBE0": 0.87, "HISS": 0.87, "HSE06, relaxed": 0.87}, {"member": "cell 2, site 93 (InZn3)", "note": "Its own metals are InZn2.", "r²SCAN": 1.34, "HSE06": 1.33, "DD-PBE0": 1.34, "HISS": 1.44, "HSE06, relaxed": 1.35}, {"member": "cell 3, site 123 (InZn3)", "r²SCAN": 1.82, "HSE06": 1.96, "DD-PBE0": 1.96, "HISS": 2.07, "HSE06, relaxed": 1.96}, {"member": "cell 3, site 139 (In3Zn)", "note": "Its own metals are In2Zn. It starts from a lower form than the first search's, into which it settled.", "r²SCAN": 1.66, "HSE06": 1.97, "DD-PBE0": 1.97, "HISS": 2.45, "HSE06, relaxed": 1.97}, {"member": "cell 4, site 126 (In4)", "r²SCAN": 2.0, "HSE06": 1.91, "DD-PBE0": 1.91, "HISS": 1.88}, {"member": "cell 4, site 161 (InZn3)", "note": "Its own metals are Zn3.", "r²SCAN": 1.32, "HSE06": 1.37, "DD-PBE0": 1.38, "HSE06, relaxed": 1.41}, {"member": "cell 5, site 105 (InZn2)", "r²SCAN": 1.35, "HSE06": 1.35, "DD-PBE0": 1.36, "HISS": 1.55, "HSE06, relaxed": 1.35}, {"member": "cell 5, site 97 (In2Zn2)", "note": "Its own metals are In2Zn.", "r²SCAN": 2.01, "HSE06": 2.03, "DD-PBE0": 2.03, "HISS": 2.23, "HSE06, relaxed": 2.02}, {"member": "cell 6, site 148 (In2Zn2)", "note": "Its own metals are In2Zn.", "r²SCAN": 1.25, "HSE06": 1.38, "DD-PBE0": 1.38, "HISS": 1.55, "HSE06, relaxed": 1.38}, {"member": "cell 6, site 82 (In3)", "note": "Its own metals are In2. Its defect led to a lower form of the cell. It starts from a lower form than the first search's, into which it settled.", "r²SCAN": 1.65, "HSE06": 1.69, "DD-PBE0": 1.68, "HISS": 1.72, "HSE06, relaxed": 1.65}]}, {"quantity": "the barrier of the lowest hop found at charge +1 (F changes places with an O), in eV", "methods_and_checks": ["Plane-wave PAW DFT in our DFT code, in periodic amorphous cells of about 72 metal atoms that a learned potential quenched and r²SCAN relaxed. r²SCAN found the structures, and the hybrids are single points there. DD-PBE0 has 1/ε∞ of exact exchange, and HISS is a double range-separated hybrid. Each site is an O that was chosen at random, apart from its cell's others. \"HSE06, relaxed\" is no single point, but has each structure converged again in HSE06. At each charge DFT relaxed starting structures about the site. Where a first round of those gave a form of the wanted sort, with an even number of electrons, a learned potential proposed more. The lowest form of that sort was taken, which needn't be the lowest in the cell. Where hops were searched, it then settled, step by step, into any lower minimum that it reaches with its charge kept, either over less than 0.2 eV or, if that minimum is no hop away, by a way no higher than its lowest hop. The film wasn't annealed about it. At +1 it's the ion F⁻ at the chosen O's site, or within 2.5 Å of it. At −1, r²SCAN searched for a form that traps two further electrons on metals, of which one lies within 4.2 Å of that site or of the ion. Where there is none, or the level (+1/−1) lies over the conduction edge, it's a shallow donor as far as this search shows, and any such trap is at most metastable. Its starts had the ion at or beside its site, so that form and level are for an ion that has had no time to diffuse away. Parting into a neutral vacancy and a distant ion is often lower, and is estimated apart, where both were calculated. That adds the vacancy's formation energy to that of the added ion that is its cell's lowest in r²SCAN, with no interaction or barrier. Charge 0 wasn't searched, since all three traps of one electron that we tested gave it to the band in a larger cell. A hop moves the defect by over 1.5 Å, or changes which anions are bonded to each other. It keeps its charge all the way, and in r²SCAN has a barrier back of at least 0.15 eV. Ways on which the charge leaves for a band weren't aimed at, and don't count. A move of under 2.5 Å counts only if the ion both loses a metal and gains one. Changing places with an O was hardly searched. A hop may only cross the void that it's in, and leaving that can take several times as much, so the lowest doesn't show how mobile it is. Its hops were aimed at places between the film's atoms. Most leave its own site vacant, though an O may move in. Those by way of a second vacancy, which may be far lower, weren't searched. A hop's barrier is r²SCAN's highest saddle over the start, with no zero-point energy or correction for images. Where it has several, those within 0.1 eV of that one were tested too, and some lower ones, as where its prefactor is large. Its rate adds the waiting time over any of them that lengthens the wait by a quarter or more in some method. An untested one may still be the slowest. A rate is along that one way, and counts no time in any minimum but the start. A hop's end may fall further. A single hop may be undone, so these aren't the activation energies of diffusion. A hop is a site's lowest of its sort in r²SCAN, even where the defect would sooner ionise. A site has no value where none of that sort was converged, and may have none where its search suggests a lower one, so those that have one needn't be typical. Nor has it one in a method in which the hop is shallow, with a filled level at its start or a counted saddle over the conduction edge or within 0.3 eV of it. Of a site's hops that end with the same sort of bonds among anions, only the lowest counts, and none does where a lower way was left unjoined. At 14 sites of seven such defects in two compositions, r²SCAN's search was repeated with about twice the starts and paths. Two, of F and Cl in an O's place, found lower starts and hadn't ended. Of the others' 14 lowest barriers, eight stayed within 0.05 eV, and six fell, by 3 to 23%, so a lower hop is often missed. Converged again in cells four times as large, in r²SCAN at the lower cutoff, 13 barriers moved by 0.06 eV (root mean square; 4% of their mean), and one of them by about 20%. Another, which moves 26 atoms, didn't converge there. At the same structures, 94 r²SCAN barriers, none of them O₂'s, differed in VASP by 0.05 eV (root mean square; 4% of their mean), and the oxide ion's by 9%. Against the RPA at the same structures, 131 barriers of F, Cl, N₂ and the oxide ion differed by 8% in r²SCAN, 4% in HSE06, 5% in DD-PBE0 and 14% in HISS (root mean squares, over their mean of 1.3 eV). These defects' prefactors weren't tested, and nor was the harmonic approximation. We know of no measured barrier or rate that is surely this defect's, so these values are unchecked."], "members": [{"member": "cell 7, site 131 (In3Zn)", "note": "Its own metals are In2Zn.", "HSE06": 1.5, "DD-PBE0": 1.51, "HISS": 1.5, "HSE06, relaxed": 1.51}, {"member": "cell 7, site 147 (InZn2)", "r²SCAN": 2.54, "HSE06": 2.47, "DD-PBE0": 2.48, "HISS": 2.45, "HSE06, relaxed": 2.46}]}]}